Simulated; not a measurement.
{"formula": "CsMgZnCl5", "space_group": "C2/c", "property": "relaxed structure and formation energy", "method": {"name": "r²SCAN+rVV10", "program": "dft"}, "notes": ["A learned potential took the relaxation's first steps, and DFT finished it. No distortion of lower symmetry was looked for, except any that an order of spins or orbitals brings, so the crystal may be unstable against one.", "The hull is built from a list of measured and predicted phases of these elements, in the same method. Most of those were relaxed by a learned potential and then loosely by DFT, which in a few left the potential's cell as it was.", "A label such as Cl1 counts that element's sites, in the structure's order.", "The formation energy is relative to bcc Cs, hcp Mg, hcp Zn and Cl₂ molecules.", "Our list of phases has no other structure of this formula, so none was compared.", "The gap of a halide in r²SCAN+rVV10 is typically 25 to 35% too narrow, by our tests."], "values": {"formation_energy_eV_per_atom": -1.959, "energy_above_hull_meV_per_atom": 46, "cohesive_energy_eV_per_atom": 3.31, "band_gap_eV": 5.02, "gap_is_direct": true, "least_direct_gap_eV": 5.02, "density_g_per_cm3": 3.03, "volume_Å3_per_atom": 27.37, "magnetic_order": "none", "dimensions_of_bonding": 3, "is_polar": false, "nearest_neighbours_Å": {"Zn–Cl": 2.27, "Mg–Cl": 2.39, "Cs–Cl": 3.3}, "neighbours": {"Cs": "9 Cl (7 at 3.30 to 3.49 and 2 at 3.94 Å)", "Mg": "6 Cl (2 at 2.39, 2 at 2.52 and 2 at 2.72 Å) [MgCl₆ octahedron, uneven bonds, angles 86 to 94°]", "Zn": "4 Cl (2 at 2.27 and 2 at 2.29 Å) [ZnCl₄ tetrahedron, angles 104 to 113°]", "Cl1": "2 Mg at 2.39 Å (144° apart) and 1 Cs at 3.36 Å", "Cl2": "1 Zn at 2.27 Å, 1 Mg at 2.52 Å and 2 Cs at 3.30 and 3.49 Å", "Cl3": "1 Zn at 2.29 Å, 1 Mg at 2.72 Å and 2 Cs at 3.39 and 3.94 Å"}, "lowest_mixture_of_other_formulas": [{"formula": "CsZn2Cl5", "space_group": "P31m", "share_of_atoms": 0.5, "formation_energy_eV_per_atom": -1.703, "structure_is_from": "our own calculations"}, {"formula": "CsMgCl3", "space_group": "P6_3/mmc", "share_of_atoms": 0.312, "formation_energy_eV_per_atom": -2.352, "structure_is_from": "the Materials Project"}, {"formula": "MgCl2", "space_group": "R-3m", "share_of_atoms": 0.188, "formation_energy_eV_per_atom": -2.229, "structure_is_from": "the Materials Project"}], "energy_above_that_mixture_meV_per_atom": 46}, "structure": {"cell": {"a": 8.82, "b": 11.745, "c": 9.09, "beta": 111.57}, "sites": [["Cs", "4e", 0, 0.3488, 0.25], ["Mg", "4a", 0, 0, 0], ["Zn", "4e", 0, 0.6944, 0.25], ["Cl", "4e", 0, 0.0624, 0.25], ["Cl", "8f", 0.1026, 0.196, 0.6027], ["Cl", "8f", 0.1965, 0.4131, 0.933]], "relaxed_in": "r²SCAN+rVV10", "before_relaxation": {"source": "a calculated one from the Alexandria database", "space_group": "C2/c", "cell": {"a": 9.106, "b": 11.996, "c": 9.307, "beta": 112.7}, "sites": [["Cs", "4e", 0, 0.3452, 0.25], ["Mg", "4a", 0, 0, 0], ["Zn", "4e", 0, 0.6965, 0.25], ["Cl", "4e", 0, 0.0597, 0.25], ["Cl", "8f", 0.0986, 0.1945, 0.6031], ["Cl", "8f", 0.197, 0.4154, 0.9222]]}}, "notes_on_the_results": {"notes": ["Through its 6 Cl, Mg shares corners with 2 Mg (Mg–Cl–Mg 144°) and 4 Zn. Through its 4 Cl, Zn shares corners with 4 Mg. That count leaves out Cs.", "No moments survive from a start with parallel spins.", "The band gap is direct, at Γ."], "on_the_method": {"known_error": "On compounds with a large volume per atom in our tests, it missed measured formation enthalpies by 0.06 eV per atom and volumes by 1.7% on average. Its competing phases and elements may have used any of our builds. Put on one zero, their energies agreed within 0.13 meV per atom in nine of ten, but about one magnetic run in fifty ended in another state."}}, "run_times": {"relaxation_and_ground_state": ["The learned potential PET-MAD, first guess at the structure, which DFT may not use (16 atoms): 16 s on 4 vCPUs (AMD EPYC).", "r²SCAN+rVV10 single point, 2 runs (16 atoms): 11 s (3×3×3 k-mesh, spin-polarised) and 11 s (100 k-points) on 16 vCPUs (Intel Xeon).", "r²SCAN+rVV10 relaxation (16 atoms, 3×3×3 k-mesh, 5 steps): 12 s on 16 vCPUs (Intel Xeon).", "r²SCAN+rVV10 single point with band energies, 3 runs (16 atoms, 3×3×3 k-mesh): from 6 s (bands at 17 k-points) to 17 s (bands at 55 k-points) on 16 vCPUs (Intel Xeon), summing to 30 s.", "Together these used 18 vCPU-minutes."]}}